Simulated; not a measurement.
{"material": "amorphous Zn₆₀Sn₂₃In₁₇ oxide", "family": "amorphous oxide semiconductors", "design": {"base": "Zn", "second": "In", "second_percent": 17, "third": "Sn", "third_percent": 23, "fourth": null, "fourth_percent": 0}, "nominal_atomic_percent": {"In": 7.34, "O": 56.8, "Sn": 9.94, "Zn": 25.92}, "method": "One cell of this glass, which learned potentials quenched from the melt and DFT then relaxed. One cell's values scatter about the glass's. Springs kept the hot anions from pairing. So fast a quench leaves more disorder than a real glass has, and the composition may really crystallise or unmix. VASP then calculated the cells in r²SCAN+rVV10 at one k-point, without spin. A learned potential proposes how the ions follow a strain or a field, and directions in which it slides are pinned. That can leave one cell's modulus a fifth too high. The moduli are Voigt's averages, an upper bound. Neighbours are counted within 1.32 times the cation's usual distance to its three nearest anions, and their means are over the cations. The mean bond length averages each kind of bond's median. The formation energy is from the elements' crystals and molecules, with no correction. The electrons' responses are plain r²SCAN's. The spectrum is of independent electrons on a finer mesh, with the empty bands raised by HSE06's shift. Tauc's line is fitted where α is 30,000 to 200,000 per cm, and no gap is given where it ends well below the cells' lowest transitions. The index is at 633 nm, from ε∞ in a finite field, with that spectrum's dispersion.", "check_against_measurements": {"summary": "Against measurements on dense films and bulk glasses of oxides and oxynitrides, this method's mean error, and its root-mean-square error in a change, were: density 1% low and 5% (45 cases); Young's modulus 18% low and 21% (29 cases); index 1% high and 3% (34 cases); dielectric constant κ 3% low and 37% (76 cases); Tauc gap 13% low and 23% (31 cases, and 1 with no value). Over amorphous materials of all sorts, they were 1% high and 2% for 50 bond lengths, and 1% high and 13% for 53 coordination numbers. No formation energy or thermal conductivity was compared.", "properties": {"density": {"bar": "met", "least_change_taken_as_resolved": "12%"}, "Young's modulus": {"bar": "missed, with an error in a change of 21% (23% among films), against a bar of 11% and 64% for predicting no change", "least_change_taken_as_resolved": "26%"}, "refractive index": {"bar": "missed, with an error in a change of 4.1% among films, against a bar of 3.5% and 19% for predicting no change", "least_change_taken_as_resolved": "7%"}, "dielectric constant κ": {"bar": "missed, with an error in a change of 37% (45% among films), against a bar of 15% and 90% for predicting no change", "least_change_taken_as_resolved": "57%"}, "mean bond length": {"bar": "missed, with an error in a change of 2.7% among films, against a bar of 2% and 22% for predicting no change", "least_change_taken_as_resolved": "4%"}, "mean coordination number": {"bar": "missed, with an error in a change of 13% (15% among films), against a bar of 10% and 69% for predicting no change", "least_change_taken_as_resolved": "17%"}}}, "atoms_in_the_cell": {"In": 6, "O": 55, "Sn": 10, "Zn": 26}, "density_g_per_cm3": 6.018, "youngs_modulus_gpa": 94.722, "mean_coordination": 4.762, "mean_bond_length_angstrom": 2.03, "formation_energy_ev_per_atom": -1.638, "bulk_modulus_gpa": 102.622, "shear_modulus_gpa": 35.182, "failures": [], "structure_from_the_learned_potential": {"cubic_cell_side_angstrom": 10.737, "positions_angstrom": {"In": [[10.663, 1.594, 7.075], [6.581, 7.967, 10.394], [5.94, 10.576, 5.245], [4.363, 5.34, 0.141], [6.955, 0.12, 1.721], [0.03, 5.295, 3.029]], "O": [[6.142, 1.611, 9.076], [10.655, 5.47, 8.923], [7.947, 6.421, 9.881], [10.553, 8.837, 2.579], [2.005, 9.73, 4.565], [4.418, 6.676, 3.847], [8.991, 6.302, 2.211], [3.508, 1.544, 2.931], [1.605, 6.382, 3.956], [2.491, 7.896, 9.231], [0.411, 10.447, 10.222], [5.818, 4.243, 9.837], [5.775, 4.695, 6.721], [8.292, 3.897, 8.134], [2.786, 5.056, 9.51], [4.879, 9.414, 3.81], [4.291, 1.074, 5.674], [1.537, 4.43, 6.397], [7.29, 9.902, 10.171], [2.697, 9.648, 1.303], [0.229, 7.83, 10.405], [6.567, 3.837, 3.696], [4.832, 9.165, 9.452], [1.769, 10.629, 7.985], [0.402, 7.706, 7.117], [9.461, 9.049, 8.533], [6.691, 1.051, 3.627], [9.243, 3.619, 3.175], [7.123, 8.804, 1.898], [2.676, 6.579, 1.009], [4.034, 4.182, 1.919], [6.719, 1.993, 6.116], [4.06, 9.384, 6.561], [5.936, 1.905, 1.197], [8.162, 6.367, 7.133], [9.078, 1.103, 8.422], [6.895, 9.907, 6.946], [5.214, 7.132, 0.933], [8.911, 8.867, 4.698], [8.78, 0.766, 0.901], [1.537, 1.722, 5.677], [0.248, 4.99, 0.92], [8.737, 3.487, 0.202], [0.682, 2.622, 8.73], [3.162, 6.931, 6.423], [9.487, 2.781, 5.77], [10.067, 5.798, 5.196], [7.024, 6.592, 4.192], [5.475, 6.78, 8.732], [4.226, 3.661, 4.729], [10.217, 0.928, 3.288], [1.363, 3.545, 3.217], [10.378, 10.494, 6.137], [2.865, 2.147, 10.736], [3.66, 2.647, 7.905]], "Sn": [[6.828, 5.333, 8.346], [4.044, 7.944, 7.967], [5.127, 2.687, 2.925], [1.248, 6.327, 5.945], [10.647, 9.97, 4.21], [0.815, 8.935, 8.693], [9.143, 10.572, 9.918], [4.946, 2.861, 6.443], [1.282, 6.088, 10.342], [2.64, 0.104, 6.16]], "Zn": [[3.09, 5.827, 2.79], [2.447, 2.774, 1.75], [5.519, 5.438, 4.885], [9.278, 4.589, 6.518], [4.436, 2.333, 9.697], [9.069, 5.454, 0.453], [2.338, 3.393, 4.923], [3.396, 10.379, 2.887], [8.749, 8.164, 2.727], [8.751, 9.633, 6.687], [6.989, 2.797, 10.555], [2.141, 3.869, 8.151], [6.065, 10.451, 8.649], [7.576, 2.096, 7.806], [5.791, 7.737, 2.932], [0.9, 9.118, 1.082], [9.441, 6.968, 8.508], [3.621, 8.153, 4.851], [1.649, 1.171, 9.716], [7.79, 5.132, 3.098], [9.362, 2.354, 1.756], [3.639, 8.336, 0.361], [7.88, 2.501, 4.533], [8.486, 7.078, 5.35], [9.917, 3.673, 9.38], [10.72, 2.495, 4.216]]}}, "structure_relaxed_by_dft": {"cubic_cell_side_angstrom": 10.713, "positions_angstrom": {"In": [[10.662, 1.593, 7.07], [6.576, 7.953, 10.381], [5.949, 10.549, 5.205], [4.356, 5.323, 0.146], [6.894, 0.117, 1.682], [0.03, 5.294, 3.016]], "O": [[6.128, 1.619, 9.023], [10.651, 5.459, 8.872], [7.93, 6.403, 9.864], [10.545, 8.789, 2.586], [2.003, 9.696, 4.554], [4.393, 6.661, 3.849], [8.981, 6.289, 2.201], [3.481, 1.551, 2.943], [1.589, 6.417, 3.941], [2.46, 7.873, 9.205], [0.408, 10.419, 10.204], [5.815, 4.226, 9.825], [5.78, 4.664, 6.716], [8.285, 3.889, 8.133], [2.798, 5.059, 9.474], [4.876, 9.399, 3.775], [4.299, 1.053, 5.666], [1.504, 4.413, 6.383], [7.252, 9.89, 10.123], [2.695, 9.649, 1.286], [0.203, 7.806, 10.38], [6.543, 3.834, 3.664], [4.797, 9.143, 9.441], [1.755, 10.617, 7.967], [0.4, 7.719, 7.073], [9.424, 9.029, 8.514], [6.679, 1.059, 3.585], [9.223, 3.608, 3.184], [7.111, 8.785, 1.858], [2.663, 6.577, 1.005], [4.015, 4.175, 1.918], [6.718, 1.963, 6.08], [4.03, 9.339, 6.546], [5.867, 1.889, 1.146], [8.141, 6.36, 7.118], [9.074, 1.098, 8.41], [6.855, 9.849, 6.915], [5.216, 7.099, 0.941], [8.856, 8.878, 4.675], [8.743, 0.749, 0.915], [1.544, 1.724, 5.658], [0.261, 4.963, 0.909], [8.739, 3.466, 0.224], [0.691, 2.613, 8.727], [3.155, 6.871, 6.427], [9.466, 2.771, 5.781], [10.031, 5.797, 5.168], [6.998, 6.585, 4.187], [5.469, 6.767, 8.715], [4.236, 3.647, 4.744], [10.277, 0.936, 3.246], [1.359, 3.569, 3.225], [10.354, 10.479, 6.118], [2.854, 2.143, 0.021], [3.643, 2.606, 7.904]], "Sn": [[6.82, 5.319, 8.336], [4.024, 7.906, 7.955], [5.108, 2.676, 2.91], [1.237, 6.316, 5.93], [10.623, 9.946, 4.197], [0.799, 8.924, 8.669], [9.113, 10.544, 9.904], [4.947, 2.831, 6.457], [1.283, 6.08, 10.308], [2.641, 0.102, 6.148]], "Zn": [[3.07, 5.816, 2.785], [2.413, 2.784, 1.756], [5.483, 5.418, 4.884], [9.27, 4.592, 6.512], [4.44, 2.33, 9.715], [9.046, 5.44, 0.452], [2.353, 3.391, 4.918], [3.376, 10.364, 2.886], [8.723, 8.147, 2.709], [8.72, 9.625, 6.681], [7.0, 2.785, 10.531], [2.146, 3.857, 8.133], [6.018, 10.435, 8.604], [7.587, 2.093, 7.763], [5.779, 7.715, 2.925], [0.901, 9.091, 1.081], [9.421, 6.957, 8.493], [3.595, 8.131, 4.836], [1.652, 1.159, 9.713], [7.788, 5.125, 3.119], [9.382, 2.319, 1.772], [3.639, 8.322, 0.365], [7.867, 2.518, 4.515], [8.448, 7.085, 5.348], [9.911, 3.664, 9.371], [10.703, 2.503, 4.232]]}}, "run_times": ["melt and quench on the learned potential PET-MAD-S 1.6 (with VASP's single points, to correct its pressure), 6 runs (97 to 104 atoms): 2,561 to 3,936 s each on 16 vCPUs (AMD EPYC, Intel Xeon).", "r²SCAN+rVV10 relaxation in VASP, 6 runs (97 to 104 atoms): 685 to 2,102 s each on 16 vCPUs (AMD EPYC, Intel Xeon).", "r²SCAN response to a field in VASP, 4 runs (97 to 102 atoms): 2,504 to 4,781 s each on 16 vCPUs (AMD EPYC).", "r²SCAN+rVV10 force constants in VASP, 4 runs (97 to 102 atoms): 1,568 to 2,304 s each on 16 vCPUs (AMD EPYC).", "r²SCAN+rVV10 elastic constants in VASP, 6 runs (97 to 104 atoms): 2,288 to 6,178 s each on 16 vCPUs (AMD EPYC, Intel Xeon).", "HSE06 levels in VASP, 4 runs (97 to 102 atoms): 223 to 452 s each on 16 vCPUs (AMD EPYC, Intel Xeon).", "r²SCAN optical spectrum in VASP, 4 runs (97 to 102 atoms): 1,483 to 2,269 s each on 16 vCPUs (AMD EPYC, Intel Xeon)."]}